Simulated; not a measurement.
{"formula": "CePrGeBr2", "space_group": "P3m1", "property": "relaxed structure and formation energy", "method": {"name": "r²SCAN+rVV10", "program": "our DFT code", "known_error": "On layered crystals in our tests, it missed measured formation enthalpies by 0.08 eV per atom and volumes by 1.9% on average. Its competing phases and elements may have used any of our builds. Put on one zero, their energies agreed within 0.13 meV per atom in nine of ten, but about one magnetic run in fifty ended in another state."}, "notes": ["The hull is built from a list of measured and predicted phases of these elements, in the same method. Most of those were relaxed by a learned potential and then loosely by DFT, which in a few left the potential's cell as it was.", "A label such as Br1 counts that element's sites, in the structure's order.", "Our list of phases has no other structure of this formula, so none was compared.", "Pr is calculated as trivalent, with its 4f electrons held in the core, so their moment and levels are left out. Its PAW file is pslibrary's, regenerated with an added f projector that was set by agreement with VASP.", "Holding 4f in the core leaves false steps in formation energy from one lanthanide to the next. The energy above the hull mostly cancels these steps. r²SCAN leaves the 4f electron of trivalent Ce at the Fermi level, which can make an insulator a metal. A partly filled 4f shell has several states in r²SCAN, and a calculation can end in one that is up to 0.1 eV per atom above the lowest. A frozen 4f shell overstates the lanthanides' contraction. In our r²SCAN tests against measured cells, insulators' volumes were typically 2% too large with Pr or Nd and 1 to 2% too small with Dy to Tm, against 0.5% too large with Y, La or Lu.", "Its gap is called direct or indirect in the zone of the magnetic cell, which is twice as large as the crystal's primitive cell and folds its bands.", "Beside the open 4f shell of trivalent Ce, Eu or Yb, the gap in r²SCAN+rVV10 usually opens at the 4f levels, and was 4 to 8 times too narrow in our tests on five oxides.", "r²SCAN+rVV10 can choose the wrong magnetic order, or give one to a crystal that really has none.", "The moment on Ce is the spin alone, without the orbital moment, which opposes the spin and is usually larger."], "caution": "Some of these results are doubtful; see the notes after them.", "structure": {"cell": {"a": 4.331, "c": 9.897}, "sites": [["Ce", "1a", 0, 0, 0], ["Pr", "1b", "1/3", "2/3", 0.3403], ["Ge", "1c", "2/3", "1/3", 0.1694], ["Br", "1a", 0, 0, 0.52], ["Br", "1b", "1/3", "2/3", 0.8229]], "relaxed_in": "r²SCAN+rVV10", "before_relaxation": {"source": "a calculated one from the Open Quantum Materials Database", "space_group": "P3m1", "cell": {"a": 4.363, "c": 10.364}, "sites": [["Ce", "1a", 0, 0, 0], ["Pr", "1b", "1/3", "2/3", 0.3285], ["Ge", "1c", "2/3", "1/3", 0.1657], ["Br", "1a", 0, 0, 0.4999], ["Br", "1b", "1/3", "2/3", 0.8256]]}}, "values": {"formation_energy_eV_per_atom": -1.648, "energy_above_hull_meV_per_atom": 0, "band_gap_eV": 0.1, "gap_is_direct": true, "least_direct_gap_eV": 0.1, "density_g_per_cm3": 5.3, "volume_Å3_per_atom": 32.15, "magnetic_order_without_the_4f_moments_of_Pr": "antiferromagnetic", "kind_of_order_is_decided_in_this_method": false, "net_moment_without_the_4f_moments_of_Pr_μB_per_formula_unit": 0.0, "dimensions_of_bonding": 2, "is_polar": true, "nearest_neighbours_Å": {"Ce–Ge": 3.01, "Pr–Ge": 3.02, "Ce–Br": 3.05, "Pr–Br": 3.07}, "neighbours": {"Ce": "3 Ge at 3.01 Å and 3 Br at 3.05 Å", "Pr": "3 Ge at 3.02 Å and 3 Br at 3.07 Å", "Ge": "3 Ce at 3.01 Å and 3 Pr at 3.02 Å", "Br1": "3 Pr at 3.07 Å", "Br2": "3 Ce at 3.05 Å"}, "lowest_mixture_of_other_formulas": [{"formula": "Pr6Ge3Br5", "space_group": "C2/m", "share_of_atoms": 0.467, "formation_energy_eV_per_atom": -1.615, "structure_is_by_analogy": true}, {"formula": "Ce2GeBr2", "space_group": "P-3m1", "share_of_atoms": 0.4, "formation_energy_eV_per_atom": -1.621, "structure_is_by_analogy": true}, {"formula": "CeBr3", "space_group": "P6_3/m", "share_of_atoms": 0.08, "formation_energy_eV_per_atom": -2.185, "structure_is_from": "the Materials Project"}, {"formula": "Ce3Ge3Br2", "space_group": "C2/m", "share_of_atoms": 0.053, "formation_energy_eV_per_atom": -1.315, "structure_is_by_analogy": true}], "energy_above_that_mixture_meV_per_atom": -1}, "notes_on_the_results": {"notes": ["DFT reaches this structure both by itself and after a learned potential has taken the relaxation's first steps. No distortion of lower symmetry was looked for, except any that an order of spins or orbitals brings, so the crystal may be unstable against one.", "Through its 3 Br, Ce shares corners with 6 Ce (Ce–Br–Ce 90°). Through its 3 Br, Pr shares corners with 6 Pr (Pr–Br–Pr 90°). That count leaves out Ge.", "The strongest bonds, judged by their lengths, form layers, and the shortest contact between those is Br–Br at 3.90 Å.", "The formation energy is relative to fcc Ce, double hcp Pr, diamond Ge and solid Br₂.", "The magnetic order is undecided, since the lowest states are too close to rank with confidence.", "An earlier run with moments ended about 56 meV per atom below the ground state that is given, in a state of the electrons that the final runs didn't find again. So the crystal's energy is probably too high by about that, and the differences between its magnetic orders are in doubt."]}, "run_times": {"relaxation_and_ground_state": ["The learned potential PET-OMat, first guess at the structure, which DFT may not use (5 atoms): 9 s on 4 vCPUs (AMD EPYC).", "Our DFT code, r²SCAN+rVV10 single point, 6 runs (spin-polarised): from 29 s (5 atoms, 243 k-points, light settings) to 60 s (5 atoms, 81 k-points) on 4 vCPUs, summing to 4.5 min.", "Our DFT code, r²SCAN+rVV10 single point, 3 runs (10 atoms, spin-polarised): from 36 s (128 k-points, light settings) to 9.4 min (288 k-points) on 16 vCPUs, summing to 11 min.", "Our DFT code, r²SCAN+rVV10 relaxation, 8 runs (spin-polarised): from 33 s (5 atoms, 144 k-points, 4 steps) to 10 min (10 atoms, 135 k-points, 5 steps) on 16 vCPUs, summing to 22 min.", "Our DFT code, r²SCAN+rVV10 relaxation (5 atoms, 81 k-points, spin-polarised, 6 steps): 79 s on 4 vCPUs (AMD EPYC).", "Our DFT code, r²SCAN+rVV10 single point (5 atoms, 243 k-points, light settings): 5 s on 4 vCPUs (AMD EPYC).", "Our DFT code, r²SCAN+rVV10 single point with band energies, 3 runs (10 atoms, 135 k-points, spin-polarised): from 64 s (bands at 148 k-points) to 2.2 min (bands at 63 k-points) on 16 vCPUs, summing to 4.6 min.", "Together these used 10 vCPU-hours."]}}